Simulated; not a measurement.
{"subject": "Diffusion of S in place of Mo, with one Mo vacancy, along the (112)[1-10] symmetric tilt boundary of MoSi2 (C11b)", "series": ["Vacancies, alone or with a guest, diffusing along the (112)[1-10] symmetric tilt boundary of MoSi2 (C11b), in which the moving element changes", "Diffusion of S in place of Mo, with one Mo vacancy, along grain boundaries of MoSi2 (C11b), in which the boundary changes"], "method": "Plane-wave PAW r²SCAN, at a cutoff of 450 eV, with no spin–orbit coupling, zero-point energy, tunnelling or entropy. The periodic cell has 168 sites and one defect, 9.1 Å from its images. Its size is fixed, as are the atoms at its second boundary, 14.1 Å away. The perfect crystal's cell has 81 sites, and meshes that are about as dense. The perfect crystal's lowest form was also relaxed in r²SCAN in a cell of 432 sites. That changes its lowest energy by -0.06 eV in r²SCAN, -0.06 eV in PBEsol and -0.07 eV in RPBE, and the segregation energies count from there. The perfect crystal's barriers are still the smaller cell's. A learned potential proposed the defect's forms and the hops between them, some of several atoms at once, within about 4.5 Å of the boundary. An optimiser of ours then relaxed on r²SCAN's forces the forms that might be lowest, and the forms and saddles of the lowest routes, aiming at 0.03 eV/Å, on 5 k-points and with a Gaussian smearing of 0.25 eV. Those runs had no spin. It passed by those of the host's hops that the potential, corrected by the case's DFT results, put about 0.3 eV or more under their route's top. For some lesser hop it found only a path that stays under the route's top, and no saddle. Hops in which atoms pass from site to site in a ring round the cell, or that take an antisite about half its width from the rest of the defect, were left out. Each relaxed hop was traced from end to end, in steps that move no atom by more than about 1 Å, so a short one may have no points but its ends and its top. No frequencies were calculated. Each energy is a single point on 24 k-points, with a search for lower electronic states, extrapolated from a smearing of 0.15 eV. There the program solves a few k-points and interpolates to the rest, and the search's trials take a coarser mesh. The other methods are such single points on r²SCAN's deciding structures, on 24 k-points, scaled to their own volume of MoSi2: PBEsol (300 eV, lengths × 0.9978) and RPBE (300 eV, lengths × 1.0101). Lengths, charges and moments are r²SCAN's. A route is a chain of hops that carries S on without end, at least partly along the named direction, and its migration barrier is its highest point over that defect's lowest form. A guest and its vacancy or extra atom travel together, within about half the cell's width, so routes on which they part are left out. Of the host's atoms only Mo was sent from site to site, so forms and routes with antisites weren't sought, though any that turned up count. They could raise or lower the barrier. Each migration barrier counts from the lowest state in its own cell, so where the boundary binds the mover it can have a higher one than the crystal and still carry more.", "known_errors": "In random cases without a gap, a second search, twice as hard and on another potential, changed the easiest direction's value by 0.03 eV on average (2% of the mean value), and by over 0.1 eV in 4 of 32, and the other direction's by 0.02 eV on average (1% of the mean value), and by over 0.1 eV in 3 of 32. In tests, mostly of metals' grain boundaries, a new search in a cell of about twice the area changed the easiest direction's value by 0.15 eV on average (8% of the mean value), and by over 0.1 eV in 7 of 12, and the other direction's by 0.13 eV on average (6% of the mean value), and by over 0.1 eV in 3 of 11. One ordered boundary or interface at 0 K isn't a real one, which is more disordered and has many routes. In MoSi2 and WSi2 a defect's energy can converge slowly with the cell's size. So a weak binding's sign may differ at a lower coverage. ", "lab_check": "Too few measurements could be compared to pass or fail our migration barriers in conducting compounds. The mean error of r²SCAN was 1.56 eV for 3 loosely measured activation energies of guests in films of TiN (205% of their size, with all of ours too high). Such measurements disagree widely, and a film may have open gaps between its grains.", "clean_boundary": {"method": "r²SCAN", "crystal": "C11b", "disorientation_deg": 60.05, "energy_J_m2": 1.623, "excess_volume_A": 0.39, "work_of_separation_J_m2": 3.45, "roomiest_hole_radius_A": 2.3, "roomiest_hole_radius_in_the_bulk_A": 1.73, "repeat_in_coincidence_cells": 1, "found_by": "A search of 1,605 trials on interatomic potentials, ranked by the learned PET-MAD, varied the grains' slide, the boundary's number of atoms and its repeat, at the crystal's composition. r²SCAN relaxed the lowest candidates, and this is the lowest of those that ended soundly, or the simplest that ties with it."}, "doubts": ["At the boundary a lone Mo vacancy's lowest route passes through antisites in r²SCAN. Those weren't sought systematically beside the guest, so the guest's barrier may be too high, and its values don't compare with that vacancy's.", "Some of these results are doubtful; see the notes after them."], "in_the_perfect_crystal": [{"defect": "S in place of Mo, with one Mo vacancy", "searched": {"PET-MAD": {"starts": 20, "forms": 23, "paths": 184}, "r²SCAN": {"forms": 2, "paths": 1, "further_tops_looked_at": 2}}, "forms": [{"form": "A", "S": {"neighbours_A": {"Si": [2.27, 2.27, 2.27, 2.27]}, "next_atom_beyond_those_A": 2.93, "Voronoi_volume_A3": 15.8, "from_the_nearest_Mo_site_A": 1.17, "Bader_charge_e": -1.57}, "emptiest_Mo_site_before_it_was_emptied": {"neighbours_A": {"Si": [2.6, 2.6, 2.6, 2.6, 2.6, 2.6, 2.6, 2.6, 2.62, 2.62], "Mo": [3.2, 3.2, 3.2, 3.2]}, "next_atom_beyond_those_A": 4.14, "Voronoi_volume_A3": 13.3}, "nearest_atom_to_that_site_now_A": 2.03, "S_to_that_A": 2.03, "over_the_lowest_form_eV": {"r²SCAN": 0.0}}, {"form": "B", "S": {"neighbours_A": {"Si": [2.18, 2.18]}, "next_atom_beyond_those_A": 2.62, "Voronoi_volume_A3": 14.4, "from_the_nearest_Mo_site_A": 0.87, "Bader_charge_e": -1.36}, "emptiest_Mo_site_before_it_was_emptied": {"neighbours_A": {"Si": [2.6, 2.6, 2.6, 2.6, 2.6, 2.6, 2.6, 2.6, 2.62, 2.62], "Mo": [3.2, 3.2, 3.2, 3.2]}, "next_atom_beyond_those_A": 4.14, "Voronoi_volume_A3": 13.3}, "nearest_atom_to_that_site_now_A": 2.33, "S_to_that_A": 4.56, "over_the_lowest_form_eV": {"r²SCAN": 1.19}}], "main_hops": [{"hop": 1, "between_forms": ["B", "A"], "atoms_that_move_A": [["Mo", 3.26], ["S", 1.5]], "S_at_the_top": {"neighbours_A": {"Si": [2.2, 2.23, 2.29, 2.5], "Mo": [2.37]}, "next_atom_beyond_those_A": 3.11, "Voronoi_volume_A3": 15.0, "Bader_charge_e": -1.49}, "top_over_its_two_ends_eV": {"r²SCAN": [4.26, 5.44]}, "top_over_the_lowest_form_eV": {"r²SCAN": 5.44}}], "lowest_route_in_any_direction": {"hops_in_a_repeat": 13, "repeat_A": 3.2, "highest_hop": 1, "migration_barrier_eV": {"r²SCAN": 5.44, "PBEsol": 5.37, "RPBE": 5.03}}}], "structures": {"of": "S in place of Mo, with one Mo vacancy, at the boundary, relaxed in r²SCAN", "cell_A": [[9.056, 0.0, 0.0], [4.528, 9.0347, 0.0], [0.0, 0.0, 28.2001]], "boundary_at_z_A": 14.1, "symbols": "Si Si Si Si Si Si Si Si Si Si Si Si Si Si Si Si Mo Mo Mo Mo Si Si Si Si Si Si Si Si Si Si Si Si Si Si Si Si Si Si Si Si Si Si Si Si Si Si Si Si Si Si Si Si Si Si Si Si Si Si Si Si Si Si Si Si Si Si Si Si Si Si Si Si Si Si Si Si Si Si Si Si Si Si Si Si Si Si Si Si Si Si Si Si Si Si Si Si Si Si Si Si Si Si Si Si Si Si Si Si Si Si Si Si Si Si Si Si Mo Mo Mo Mo Mo Mo Mo Mo Mo Mo Mo Mo Mo Mo Mo Mo Mo Mo Mo Mo Mo Mo Mo Mo Mo Mo Mo Mo Mo Mo Mo Mo Mo Mo Mo Mo Mo Mo Mo Mo Mo Mo Mo Mo Mo Mo Mo Mo Mo Mo S", "lowest_form_A": [[3.4, 4.01, 1.13], [1.13, 2.73, 1.34], [1.13, 2.73, 26.86], [3.4, 4.01, 27.07], [7.92, 4.01, 1.13], [5.66, 2.73, 1.34], [5.66, 2.73, 26.86], [7.92, 4.01, 27.07], [7.92, 8.53, 1.13], [5.66, 7.25, 1.34], [5.66, 7.25, 26.86], [7.92, 8.53, 27.07], [12.45, 8.53, 1.13], [10.19, 7.25, 1.34], [10.19, 7.25, 26.86], [12.45, 8.53, 27.07], [1.13, 0.52, 0.0], [5.66, 0.52, 0.0], [5.66, 5.03, 0.0], [10.19, 5.03, 0.0], [1.13, 0.56, 2.74], [3.4, 3.96, 3.55], [3.4, 1.7, 4.73], [1.13, 0.55, 5.4], [1.13, 2.83, 6.68], [3.4, 1.68, 7.37], [3.4, 3.97, 8.7], [1.13, 2.8, 9.26], [1.14, 0.52, 10.53], [3.41, 3.98, 11.36], [3.41, 1.73, 12.58], [1.18, 0.5, 12.97], [1.18, 0.5, 15.23], [3.41, 1.73, 15.62], [3.41, 3.98, 16.84], [1.14, 0.52, 17.67], [1.13, 2.8, 18.94], [3.4, 3.97, 19.5], [3.4, 1.68, 20.83], [1.13, 2.83, 21.52], [1.13, 0.55, 22.8], [3.4, 1.7, 23.47], [3.4, 3.96, 24.65], [1.13, 0.56, 25.46], [5.66, 0.56, 2.74], [7.92, 3.96, 3.55], [7.92, 1.7, 4.73], [5.66, 0.55, 5.4], [5.66, 2.83, 6.7], [7.92, 1.68, 7.38], [7.91, 3.97, 8.71], [5.66, 2.83, 9.33], [5.66, 0.56, 10.54], [7.9, 4.02, 11.42], [7.85, 1.76, 12.66], [5.64, 0.47, 12.96], [5.64, 0.47, 15.23], [7.85, 1.76, 15.54], [7.9, 4.02, 16.78], [5.66, 0.56, 17.66], [5.66, 2.83, 18.87], [7.91, 3.97, 19.49], [7.92, 1.68, 20.82], [5.66, 2.83, 21.5], [5.66, 0.55, 22.8], [7.92, 1.7, 23.47], [7.92, 3.96, 24.65], [5.66, 0.56, 25.46], [5.66, 5.08, 2.74], [7.92, 8.47, 3.55], [7.92, 6.22, 4.74], [5.66, 5.07, 5.42], [5.66, 7.34, 6.69], [7.92, 6.2, 7.38], [7.92, 8.48, 8.68], [5.65, 7.3, 9.35], [5.66, 5.07, 10.69], [7.94, 8.44, 11.34], [8.0, 6.19, 12.66], [9.7, 2.87, 14.1], [5.87, 5.99, 14.1], [8.0, 6.19, 15.54], [7.94, 8.44, 16.86], [5.66, 5.07, 17.51], [5.65, 7.3, 18.85], [7.92, 8.48, 19.52], [7.92, 6.2, 20.82], [5.66, 7.34, 21.51], [5.66, 5.07, 22.78], [7.92, 6.22, 23.46], [7.92, 8.47, 24.65], [5.66, 5.08, 25.46], [10.19, 5.08, 2.74], [12.45, 8.47, 3.55], [12.45, 6.22, 4.74], [10.19, 5.07, 5.4], [10.19, 7.35, 6.69], [12.45, 6.2, 7.38], [12.45, 8.48, 8.68], [10.19, 7.33, 9.33], [10.15, 5.05, 10.51], [12.46, 8.46, 11.35], [12.51, 6.3, 12.67], [10.54, 4.99, 12.94], [10.54, 4.99, 15.26], [12.51, 6.3, 15.54], [12.46, 8.46, 16.85], [10.15, 5.05, 17.69], [10.19, 7.33, 18.87], [12.45, 8.48, 19.52], [12.45, 6.2, 20.82], [10.19, 7.35, 21.51], [10.19, 5.07, 22.8], [12.45, 6.22, 23.46], [12.45, 8.47, 24.65], [10.19, 5.08, 25.46], [3.4, 1.69, 2.19], [1.13, 2.82, 4.08], [3.4, 3.95, 6.08], [1.13, 0.56, 7.99], [3.39, 1.68, 9.97], [1.14, 2.76, 11.8], [1.14, 2.76, 16.4], [3.39, 1.68, 18.23], [1.13, 0.56, 20.21], [3.4, 3.95, 22.12], [1.13, 2.82, 24.12], [3.4, 1.69, 26.0], [7.92, 1.69, 2.2], [5.66, 2.82, 4.08], [7.92, 3.95, 6.08], [5.66, 0.56, 8.0], [7.93, 1.69, 10.0], [5.64, 2.77, 11.88], [5.64, 2.77, 16.32], [7.93, 1.69, 18.2], [5.66, 0.56, 20.2], [7.92, 3.95, 22.12], [5.66, 2.82, 24.12], [7.92, 1.69, 26.0], [7.92, 6.21, 2.19], [5.66, 7.34, 4.08], [7.92, 8.47, 6.07], [5.66, 5.08, 8.02], [7.92, 6.22, 9.97], [5.68, 7.32, 11.95], [7.92, 8.52, 14.1], [5.68, 7.32, 16.25], [7.92, 6.22, 18.23], [5.66, 5.08, 20.18], [7.92, 8.47, 22.13], [5.66, 7.34, 24.12], [7.92, 6.21, 26.0], [12.45, 6.21, 2.19], [10.19, 7.34, 4.08], [12.45, 8.47, 6.08], [10.19, 5.08, 7.98], [12.45, 6.22, 9.98], [10.19, 7.32, 11.87], [12.45, 8.5, 14.1], [10.19, 7.32, 16.33], [12.45, 6.22, 18.22], [10.19, 5.08, 20.22], [12.45, 8.47, 22.12], [10.19, 7.34, 24.12], [12.45, 6.21, 26.0], [5.56, 3.86, 14.1]], "top_of_the_easiest_route_A": [[3.4, 4.01, 1.13], [1.13, 2.73, 1.34], [1.13, 2.73, 26.86], [3.4, 4.01, 27.07], [7.92, 4.01, 1.13], [5.66, 2.73, 1.34], [5.66, 2.73, 26.86], [7.92, 4.01, 27.07], [7.92, 8.53, 1.13], [5.66, 7.25, 1.34], [5.66, 7.25, 26.86], [7.92, 8.53, 27.07], [12.45, 8.53, 1.13], [10.19, 7.25, 1.34], [10.19, 7.25, 26.86], [12.45, 8.53, 27.07], [1.13, 0.52, 0.0], [5.66, 0.52, 0.0], [5.66, 5.03, 0.0], [10.19, 5.03, 0.0], [1.12, 0.56, 2.74], [3.38, 3.96, 3.54], [3.38, 1.7, 4.73], [1.12, 0.55, 5.41], [1.11, 2.83, 6.69], [3.36, 1.69, 7.38], [3.36, 3.95, 8.66], [1.09, 2.81, 9.33], [1.1, 0.57, 10.67], [3.35, 3.88, 11.26], [5.32, 0.35, 12.72], [1.61, 0.66, 13.14], [0.01, -0.4, 14.63], [3.18, 1.44, 15.57], [3.44, 3.98, 16.91], [1.17, 0.57, 17.53], [1.17, 2.79, 18.9], [3.42, 3.96, 19.53], [3.42, 1.67, 20.82], [1.15, 2.82, 21.52], [1.15, 0.55, 22.8], [3.41, 1.69, 23.47], [3.41, 3.95, 24.65], [1.14, 0.56, 25.46], [5.65, 0.56, 2.74], [7.91, 3.96, 3.55], [7.91, 1.7, 4.73], [5.64, 0.55, 5.39], [5.64, 2.83, 6.68], [7.9, 1.68, 7.37], [7.9, 3.96, 8.67], [5.62, 2.83, 9.32], [5.6, 0.62, 10.46], [7.88, 3.93, 11.34], [7.79, 1.64, 12.69], [5.65, -3.85, 12.96], [5.63, 0.39, 15.15], [8.06, 1.71, 15.52], [7.92, 3.93, 16.85], [5.67, 0.54, 17.64], [5.68, 2.8, 18.85], [7.95, 3.95, 19.53], [7.94, 1.68, 20.82], [5.68, 2.82, 21.51], [5.68, 0.55, 22.8], [7.94, 1.7, 23.47], [7.94, 3.95, 24.65], [5.67, 0.56, 25.46], [5.65, 5.08, 2.74], [7.91, 8.47, 3.55], [7.91, 6.22, 4.73], [5.64, 5.07, 5.4], [5.64, 7.36, 6.69], [7.9, 6.2, 7.37], [7.89, 8.48, 8.67], [5.64, 7.36, 9.35], [5.63, 5.08, 10.54], [7.91, 8.47, 11.37], [7.95, 6.26, 12.67], [5.84, 5.06, 12.99], [5.58, 5.07, 15.22], [7.88, 6.23, 15.5], [7.95, 8.4, 16.89], [5.7, 5.08, 17.66], [5.7, 7.34, 18.91], [7.95, 8.48, 19.53], [7.95, 6.19, 20.83], [5.68, 7.34, 21.52], [5.68, 5.06, 22.8], [7.94, 6.21, 23.47], [7.94, 8.47, 24.65], [5.67, 5.07, 25.46], [10.18, 5.07, 2.74], [12.44, 8.48, 3.54], [12.44, 6.22, 4.72], [10.17, 5.07, 5.39], [10.17, 7.35, 6.7], [12.43, 6.2, 7.33], [12.43, 8.47, 8.66], [10.17, 7.32, 9.38], [10.16, 5.1, 10.52], [12.31, 8.35, 11.32], [12.58, 6.03, 12.38], [11.16, 3.18, 14.07], [10.08, 5.07, 15.22], [12.53, 6.32, 15.6], [12.49, 8.45, 16.97], [10.23, 5.05, 17.68], [10.21, 7.32, 18.91], [12.48, 8.48, 19.55], [12.48, 6.19, 20.84], [10.21, 7.34, 21.52], [10.2, 5.06, 22.81], [12.47, 6.21, 23.48], [12.46, 8.47, 24.66], [10.2, 5.07, 25.47], [3.39, 1.69, 2.19], [1.12, 2.82, 4.08], [3.38, 3.95, 6.06], [1.1, 0.56, 8.01], [3.36, 1.7, 9.91], [1.17, 2.87, 16.35], [3.43, 1.69, 18.2], [1.16, 0.56, 20.2], [3.42, 3.94, 22.13], [1.14, 2.82, 24.12], [3.4, 1.69, 26.01], [7.92, 1.69, 2.19], [5.65, 2.82, 4.07], [7.9, 3.95, 6.07], [5.64, 0.56, 7.98], [7.88, 1.65, 10.0], [5.66, 2.82, 11.9], [7.96, 3.87, 14.1], [5.69, 2.78, 16.23], [7.94, 1.68, 18.2], [5.68, 0.56, 20.21], [7.94, 3.94, 22.13], [5.67, 2.82, 24.12], [7.93, 1.69, 26.01], [7.92, 6.21, 2.19], [5.65, 7.34, 4.08], [7.9, 8.47, 6.07], [5.65, 5.09, 8.0], [7.91, 6.22, 9.99], [5.64, 7.33, 11.89], [8.04, 8.35, 14.12], [5.72, 7.3, 16.42], [7.96, 6.18, 18.24], [5.68, 5.07, 20.21], [7.94, 8.47, 22.13], [5.67, 7.33, 24.12], [7.93, 6.21, 26.01], [12.44, 6.21, 2.19], [10.17, 7.34, 4.07], [12.43, 8.47, 6.06], [10.15, 5.08, 7.97], [12.44, 6.19, 9.87], [10.08, 2.84, 11.91], [11.45, 7.77, 13.67], [10.19, 7.29, 16.38], [12.48, 6.21, 18.26], [10.21, 5.07, 20.23], [12.47, 8.47, 22.14], [10.2, 7.33, 24.12], [12.46, 6.21, 26.01], [4.35, 2.97, 14.05]]}, "notes_on_the_results": {"doubts": ["For S in place of Mo, with one Mo vacancy, at the boundary: its route along [1-10] passes a form with an atom on another element's site, and such routes weren't sought systematically.", "For S in place of Mo, with one Mo vacancy, at the boundary: its route along [11-1] passes a form with an atom on another element's site, and such routes weren't sought systematically.", "The migration barrier along [11-1] may be too high, as a route that might be lower wasn't finished.", "In the perfect crystal a lone Mo vacancy's lowest route passes through antisites in r²SCAN. Those weren't sought systematically beside the guest, so the guest's barrier may be too high, and its values don't compare with that vacancy's."]}, "run_times": ["search for forms and paths on the learned potential PET-MAD (167 atoms): 6,612 s on 16 vCPUs (Intel Xeon).", "r²SCAN relaxations of forms, paths and saddles in the DFT code, 27 runs (167 atoms): 29 to 406 s each on one H100.", "force constants on the learned potential PET-MAD, from which DFT's optimiser starts, 23 runs (167 atoms): 43 to 516 s each on 8 vCPUs (AMD EPYC, Intel Xeon).", "search for forms and paths on the learned potential PET-MAD, 22 runs (80 to 167 atoms): 2 to 3,742 s each on 8 vCPUs (AMD EPYC, Intel Xeon).", "r²SCAN single point, with a search for lower electronic states, in the DFT code, 13 runs (167 to 432 atoms): 40 to 71 s each on one H100.", "PBEsol stresses of the perfect crystal, for its lattice, in the DFT code (3 atoms): 20 s on 16 vCPUs (AMD EPYC).", "PBEsol single point, with a search for lower electronic states, in the DFT code, 5 runs (167 to 432 atoms): 20 to 35 s each on one H100.", "RPBE stresses of the perfect crystal, for its lattice, in the DFT code (3 atoms): 19 s on 16 vCPUs (AMD EPYC).", "RPBE single point, with a search for lower electronic states, in the DFT code, 5 runs (167 to 432 atoms): 20 to 32 s each on one H100.", "r²SCAN single point, with a search for lower electronic states, in the DFT code (168 atoms): 41 s on one H200.", "PBEsol single point, with a search for lower electronic states, in the DFT code (168 atoms): 19 s on one H200.", "RPBE single point, with a search for lower electronic states, in the DFT code (168 atoms): 21 s on one H200.", "r²SCAN relaxations of forms, paths and saddles in the DFT code, 3 runs (80 atoms): 163 to 992 s each on 8 vCPUs (AMD EPYC 9755).", "r²SCAN single point, with a search for lower electronic states, in the DFT code, 5 runs (80 to 81 atoms): 231 to 409 s each on 8 vCPUs (AMD EPYC, AMD EPYC 9755).", "PBEsol single point, with a search for lower electronic states, in the DFT code, 4 runs (80 to 81 atoms): 78 to 147 s each on 8 vCPUs (AMD EPYC, AMD EPYC 9755, Intel Xeon).", "RPBE single point, with a search for lower electronic states, in the DFT code, 4 runs (80 to 81 atoms): 99 to 165 s each on 8 vCPUs (AMD EPYC, AMD EPYC 9755, Intel Xeon).", "r²SCAN relaxation (80 atoms): 64 s on 8 vCPUs (AMD EPYC 9755).", "rev-vdW-DF2 stresses of the perfect crystal, for its lattice, in the DFT code (3 atoms): 36 s on 16 vCPUs (Intel Xeon).", "rev-vdW-DF2 single point, with a search for lower electronic states, in the DFT code, 2 runs (80 to 81 atoms): 112 to 161 s each on 8 vCPUs (AMD EPYC, AMD EPYC 9755).", "r²SCAN relaxation (431 atoms): 17 s on one H100.", "rev-vdW-DF2 single point, with a search for lower electronic states, in the DFT code, 2 runs (431 to 432 atoms): 21 to 34 s each on one H100."]}